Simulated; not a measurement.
{"formula": "Ge(SeO3)2", "space_group": "P2_1/c", "property": "Bader charges", "method": {"name": "r²SCAN, with Bader's analysis of the density", "program": "our DFT code", "known_error": "In our tests on over 100 crystals, our DFT code's and VASP's mean charges of an element differed by 0.01 e in the median, and by about 0.3 e at most, in perchlorates, where our DFT code's match a calculation with all the electrons."}, "notes": ["A Bader charge is not an oxidation state: in a salt it's usually smaller, and in an alloy it also counts how the atoms share the space.", "Our own script averages the atoms' charges, and gives any maximum of the density on a bond between two like atoms of a non-metal or metalloid to those atoms.", "The remaining notes are on the crystal's structure and ground state.", "The gap in r²SCAN is typically 20 to 30% too narrow, by our tests."], "values": {"mean_charges_e": {"Ge": 2.59, "Se": 2.14, "O": -1.15}, "mean_basin_volumes_Å3": {"Ge": 6.0, "Se": 15.5, "O": 14.9}}, "structure": {"cell": {"a": 5.067, "b": 6.88, "c": 8.831, "beta": 124.12}, "sites": [["Ge", "2a", 0, 0, 0], ["Se", "4e", 0.3103, 0.1727, 0.7964], ["O", "4e", 0.1951, 0.0891, 0.242], ["O", "4e", 0.2883, 0.7127, 0.5873], ["O", "4e", 0.284, 0.1605, 0.9829]], "relaxed_in": "r²SCAN", "starting_structure": "a calculated one from the Materials Project"}, "ground_state": {"method": "r²SCAN", "program": "our DFT code", "energy_above_hull_meV_per_atom": 0, "magnetic_order": "none"}, "run_times": {"this_property": ["Our DFT code, r²SCAN single point with Bader charges (18 atoms, 144 k-points): 12 s on 16 vCPUs (AMD EPYC)."]}}